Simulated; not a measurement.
{"formula": "ZrCl2", "space_group": "R3m", "property": "formation and cohesive energy", "units": {"formation energy": "eV per atom", "cohesive energy": "eV per atom"}, "notes": ["The measured volume is a single paper's, mostly at room temperature, and other papers' can differ from it by 1 or 2%.", "These energies are for 0 K, without zero-point motion, and without spin–orbit coupling unless their method names it.", "The starting structure is a measured one from the Crystallography Open Database, with 3 atoms in the primitive cell.", "A method without structure_from relaxed the crystal itself. Its time sums all of its runs on this crystal, with any search of magnetic orders. A method with structure_from starts from that ground state, whose runs its time leaves out, and so does one with relaxed_again_from, which then relaxes the crystal by its own method. Runs on elements and free atoms, which many crystals share, are mostly left out too. Machines differ, so like runs' times can differ severalfold. K-points are counted before symmetry."], "caution": "Some of these results are doubtful; see the notes after them.", "calculated": {"learned potentials": [{"method": "MACE-MPA-0 (a learned potential that was trained on PBE), at its own relaxed structure and not DFT's", "program": "UPET 0.3.1; MACE 0.3.16; ASE 3.30", "values": {"formation energy": -1.655}, "vCPU_hours": 0.54, "longest_run": "The learned potentials MACE-MPA-0, PET-MAD, PET-OMat and PET-OMATPES, relaxation in each (24 atoms): 48 s on 4 vCPUs (AMD EPYC)", "time_is_shared_with": ["PET-MAD", "PET-OMATPES"]}, {"method": "PET-MAD (a learned potential that was trained on r²SCAN), at its own relaxed structure and not DFT's", "program": "UPET 0.3.1; MACE 0.3.16; ASE 3.30", "values": {"formation energy": -1.97}, "vCPU_hours": 0.54, "longest_run": "The learned potentials MACE-MPA-0, PET-MAD, PET-OMat and PET-OMATPES, relaxation in each (24 atoms): 48 s on 4 vCPUs (AMD EPYC)", "time_is_shared_with": ["PET-OMATPES", "MACE-MPA-0"]}, {"method": "PET-OMATPES (a learned potential that was trained on r²SCAN), at its own relaxed structure and not DFT's", "program": "UPET 0.3.1; MACE 0.3.16; ASE 3.30", "values": {"formation energy": -1.946}, "vCPU_hours": 0.54, "longest_run": "The learned potentials MACE-MPA-0, PET-MAD, PET-OMat and PET-OMATPES, relaxation in each (24 atoms): 48 s on 4 vCPUs (AMD EPYC)", "time_is_shared_with": ["PET-MAD", "MACE-MPA-0"]}], "the local density approximation": [{"method": "LDA", "program": "our DFT code", "notes": ["Its PAW files were made for PBE, and in tests two programs' LDA formation energies typically differed by 0.01 eV per atom, and by 0.02 in oxides."], "values": {"formation energy": -1.998}, "volume_above_measured_percent": -5.3, "vCPU_hours": 0.068, "longest_run": "Our DFT code, LDA relaxation (3 atoms, 722 k-points, 4 steps): 18 s on 4 vCPUs (Intel Xeon)"}], "GGAs": [{"method": "BLYP", "program": "our DFT code", "caution": "Some of these results are doubtful; see the notes after them.", "values": {"formation energy": -1.699}, "volume_above_measured_percent": 80.4, "vCPU_hours": 0.14, "longest_run": "Our DFT code, BLYP relaxation, unconverged (3 atoms, 196 k-points, 30 steps): 59 s on 4 vCPUs (Intel Xeon)"}, {"method": "PBE", "program": "VASP 6.6.1", "values": {"formation energy": -1.709}, "volume_above_measured_percent": 18.4}, {"method": "PBE", "program": "our DFT code", "values": {"formation energy": -1.717}, "volume_above_measured_percent": 18.7, "vCPU_hours": 0.082, "longest_run": "Our DFT code, PBE relaxation (3 atoms, 196 k-points, 13 steps): 28 s on 4 vCPUs (Intel Xeon)"}, {"method": "PBEsol", "program": "our DFT code", "values": {"formation energy": -1.819}, "volume_above_measured_percent": 5.3, "vCPU_hours": 0.059, "longest_run": "Our DFT code, PBEsol relaxation (3 atoms, 196 k-points, 9 steps): 14 s on 4 vCPUs (Intel Xeon)"}, {"method": "PBEsol", "program": "VASP 6.6.1", "values": {"formation energy": -1.81}, "volume_above_measured_percent": 5.3}, {"method": "revPBE", "program": "our DFT code", "caution": "Some of these results are doubtful; see the notes after them.", "values": {"formation energy": -1.598}, "volume_above_measured_percent": 40.6, "vCPU_hours": 0.12, "longest_run": "Our DFT code, revPBE relaxation (3 atoms, 196 k-points, 23 steps): 39 s on 4 vCPUs (Intel Xeon)"}, {"method": "RPBE", "program": "our DFT code", "caution": "Some of these results are doubtful; see the notes after them.", "values": {"formation energy": -1.593}, "volume_above_measured_percent": 29.3, "vCPU_hours": 0.11, "longest_run": "Our DFT code, RPBE relaxation (3 atoms, 196 k-points, 14 steps): 36 s on 4 vCPUs (Intel Xeon)"}], "GGAs with dispersion forces": [{"method": "BEEF-vdW", "program": "VASP 6.6.1", "values": {"formation energy": -1.756}, "volume_above_measured_percent": 8.0}, {"method": "optB86b-vdW", "program": "VASP 6.6.1", "values": {"formation energy": -1.921}, "volume_above_measured_percent": -0.1}, {"method": "optB88-vdW", "program": "VASP 6.6.1", "values": {"formation energy": -1.944}, "volume_above_measured_percent": 1.4}, {"method": "PBE+D3", "program": "our DFT code", "values": {"formation energy": -1.826}, "volume_above_measured_percent": -0.9, "vCPU_hours": 0.056, "longest_run": "Our DFT code, PBE+D3 relaxation (3 atoms, 196 k-points, 7 steps): 16 s on 4 vCPUs (Intel Xeon)"}, {"method": "rev-vdW-DF2", "program": "VASP 6.6.1", "values": {"formation energy": -1.884}, "volume_above_measured_percent": 0.0}, {"method": "revPBE+D3", "program": "our DFT code", "values": {"formation energy": -1.813}, "volume_above_measured_percent": -3.8, "vCPU_hours": 0.084, "longest_run": "Our DFT code, revPBE+D3 relaxation (3 atoms, 722 k-points, 4 steps): 23 s on 4 vCPUs (Intel Xeon)"}, {"method": "rVV10", "program": "VASP 6.6.1", "values": {"formation energy": -1.858}, "volume_above_measured_percent": 2.5}, {"method": "vdW-DF-cx", "program": "VASP 6.6.1", "values": {"formation energy": -1.893}, "volume_above_measured_percent": -0.3}, {"method": "vdW-DF2", "program": "VASP 6.6.1", "values": {"formation energy": -1.865}, "volume_above_measured_percent": 9.8}, {"method": "vdW-DF3-opt2", "program": "VASP 6.6.1", "values": {"formation energy": -1.919}, "volume_above_measured_percent": -1.1}, {"method": "BEEF-vdW, with its ensemble's spread", "program": "VASP 6.6.1", "relaxed_again_from": "r²SCAN+rVV10", "uncertainty_of_the_calculation": {"formation energy": 0.17}, "values": {"formation energy": -1.756}}], "meta-GGAs": [{"method": "LAK", "program": "VASP 6.6.1", "values": {"formation energy": -2.002}, "volume_above_measured_percent": 5.5}, {"method": "MS2", "program": "VASP 6.6.1", "values": {"formation energy": -1.824}, "volume_above_measured_percent": 8.5}, {"method": "revTPSS", "program": "VASP 6.6.1", "notes": ["In our tests this functional took one or more elements, which it isn't run on, to energies that seem too low by over 0.1 eV per atom. A compound could do the same."], "caution": "Some of these results are doubtful; see the notes after them.", "values": {"formation energy": -1.759}, "volume_above_measured_percent": 26.3}, {"method": "r²SCAN", "program": "our DFT code", "notes": ["Its formation energy is from ω-Zr (space group P6/mmm, lower in r²SCAN than its usual form) and Cl₂ molecules."], "values": {"formation energy": -1.962, "cohesive energy": 4.72}, "volume_above_measured_percent": 5.8, "vCPU_hours": 0.087, "longest_run": "Our DFT code, r²SCAN relaxation (3 atoms, 196 k-points, 7 steps): 26 s on 4 vCPUs (Intel Xeon)"}, {"method": "r²SCAN", "program": "VASP 6.6.1", "notes": ["Its formation energy is from ω-Zr (space group P6/mmm, lower in r²SCAN than its usual form) and Cl₂ molecules."], "values": {"formation energy": -1.957, "cohesive energy": 4.7}, "volume_above_measured_percent": 5.6}, {"method": "r²SCAN", "program": "ABINIT 10.8.3", "notes": ["Its formation energy is from ω-Zr (space group P6/mmm, lower in r²SCAN than its usual form) and Cl₂ molecules."], "values": {"formation energy": -1.958}, "volume_above_measured_percent": 6.7}, {"method": "r²SCAN+D3", "program": "our DFT code", "values": {"formation energy": -2.021}, "volume_above_measured_percent": 0.4, "vCPU_hours": 0.11, "longest_run": "Our DFT code, r²SCAN+D3 relaxation (3 atoms, 722 k-points, 4 steps): 30 s on 4 vCPUs (Intel Xeon)"}, {"method": "r²SCAN+D4", "program": "our DFT code", "values": {"formation energy": -2.021}, "volume_above_measured_percent": 2.5, "vCPU_hours": 0.1, "longest_run": "Our DFT code, r²SCAN+D4 relaxation (3 atoms, 722 k-points, 4 steps): 26 s on 4 vCPUs (Intel Xeon)"}, {"method": "r²SCAN+rVV10", "program": "our DFT code", "notes": ["Its formation energy is from ω-Zr (space group P6/mmm, lower in r²SCAN+rVV10 than its usual form) and Cl₂ molecules."], "values": {"formation energy": -2.04, "cohesive energy": 4.91}, "volume_above_measured_percent": 0.4, "vCPU_hours": 0.23, "longest_run": "Our DFT code, r²SCAN+rVV10 relaxation (3 atoms, 722 k-points, 4 steps): 54 s on 4 vCPUs (Intel Xeon)"}, {"method": "r²SCAN-L", "program": "VASP 6.6.1", "notes": ["In our tests this functional took one or more elements, which it isn't run on, to energies that seem too low by over 0.1 eV per atom. A compound could do the same."], "values": {"formation energy": -1.89}, "volume_above_measured_percent": 4.7}, {"method": "SCAN", "program": "VASP 6.6.1", "values": {"formation energy": -1.979}, "volume_above_measured_percent": 3.6}], "hybrid functionals": [{"method": "B3LYP", "program": "our DFT code", "caution": "Some of these results are doubtful; see the notes after them.", "values": {"formation energy": -1.836}, "volume_above_measured_percent": 56.5, "vCPU_hours": 1.2, "longest_run": "Our DFT code, B3LYP relaxation (3 atoms, 100 k-points, 23 steps): 2.8 min on 16 vCPUs (AMD EPYC)"}, {"method": "HSE06", "program": "our DFT code", "values": {"formation energy": -1.845}, "volume_above_measured_percent": 15.5, "vCPU_hours": 0.83, "longest_run": "Our DFT code, HSE06 relaxation (3 atoms, 100 k-points, 2 steps): 74 s on 16 vCPUs (AMD EPYC)"}, {"method": "HSE06", "program": "VASP 6.6.1", "values": {"formation energy": -1.838}, "volume_above_measured_percent": 15.9}, {"method": "HSE06+D3", "program": "our DFT code", "values": {"formation energy": -1.936}, "volume_above_measured_percent": -4.6, "vCPU_hours": 0.45, "longest_run": "Our DFT code, r²SCAN+rVV10 relaxation (3 atoms, 722 k-points, 4 steps): 54 s on 4 vCPUs (Intel Xeon)"}, {"method": "HSEsol", "program": "our DFT code", "values": {"formation energy": -1.923}, "volume_above_measured_percent": 5.2, "vCPU_hours": 0.7, "longest_run": "Our DFT code, HSEsol relaxation (3 atoms, 100 k-points, 9 steps): 1.9 min on 16 vCPUs (Intel Xeon)"}, {"method": "PBE0", "program": "our DFT code", "values": {"formation energy": -1.853}, "volume_above_measured_percent": 15.4, "vCPU_hours": 0.66, "longest_run": "Our DFT code, PBE0 relaxation (3 atoms, 100 k-points, 10 steps): 94 s on 16 vCPUs (AMD EPYC)"}, {"method": "r²SCAN0", "program": "our DFT code", "values": {"formation energy": -2.01}, "volume_above_measured_percent": 4.8, "vCPU_hours": 0.36, "longest_run": "Our DFT code, r²SCAN0 relaxation (3 atoms, 100 k-points, 5 steps): 40 s on 16 vCPUs (Intel Xeon)"}, {"method": "r²SCANh", "program": "our DFT code", "values": {"formation energy": -1.983}, "volume_above_measured_percent": 5.3, "vCPU_hours": 0.27, "longest_run": "Our DFT code, r²SCAN relaxation (3 atoms, 196 k-points, 7 steps): 26 s on 4 vCPUs (Intel Xeon)"}], "the RPA": [{"method": "RPA", "program": "VASP 6.6.1", "structure_from": "r²SCAN+rVV10", "qualified_as": {"formation energy": "from hcp Zr"}, "uncertainty_of_the_calculation": {"formation energy": 0.03, "cohesive energy": 0.1}, "notes": ["The RPA's orbitals, r²SCAN's and not PBEsol's, were chosen here partly because they matched measured energies and volumes slightly better, in tests that may have included this crystal."], "values": {"formation energy": -1.87, "cohesive energy": 4.63}}], "quantum Monte Carlo and coupled clusters": [{"method": "AFQMC", "program": "Our DFT code; VASP 6.6.1", "structure_from": "r²SCAN+rVV10", "uncertainty_of_the_calculation": {"cohesive energy": 0.12}, "notes": ["Our DFT code calculated the energy by auxiliary-field quantum Monte Carlo (AFQMC) for the structure that r²SCAN+rVV10 relaxed, in a supercell of 9 atoms at one k-point, with a basis made from PBEsol's orbitals. VASP carried it to the infinite crystal by the random-phase approximation (RPA) on Hartree–Fock orbitals."], "values": {"cohesive energy": 4.91}}, {"method": "diffusion Monte Carlo", "program": "QMCPACK 4.4.0; Quantum ESPRESSO 7.5", "structure_from": "r²SCAN+rVV10", "uncertainty_of_the_calculation": {"cohesive energy": 0.08}, "notes": ["Spin–orbit coupling, which is left out, lowers the free atoms by about 0.06 eV per atom, by measured or calculated levels, so the cohesive energy of ZrCl₂ is too high by up to about that much, here and in a functional alike."], "values": {"cohesive energy": 4.83}}]}, "without_a_value": [{"methods": ["AM05 in VASP"], "why": "It gave no result. The electrons did not reach self-consistency."}, {"methods": ["OFR2 in VASP"], "why": "Our set-up doesn't run it."}], "notes_on_the_results": {"notes_on_several_methods": [{"methods": ["BLYP", "revPBE", "RPBE", "revTPSS", "B3LYP"], "note": "Its relaxation moved far from the starting structure, so its bonding may differ from the real crystal's."}, {"methods": ["BLYP", "revPBE", "RPBE", "revTPSS", "B3LYP"], "note": "Its layers, chains or molecules are all but unbound in this functional, so its volume probably depends on where the relaxation stopped."}]}}